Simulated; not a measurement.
{"material": "amorphous SiO₂/largely crystalline HfO₂ with an oxide layer of 75% Ta and 25% Gd", "family": "dipole layers between amorphous silica and largely crystalline hafnia", "design": {"dopant": "Gd", "codopant": "Ta", "share": 75}, "added_cations_1e14_per_cm2": {"Gd": 1.81, "Ta": 5.44}, "method": "Learned potentials made this structure. NEP89 quenched the two films, and PET-MAD relaxed them, and then, with every mass set to 25 u, melted the middle of the stack at 5000 K, held it at 3200 K for 4.5 ps, cooled it to 1400 K in 9 ps and then to 100 K, and relaxed it. r²SCAN in VASP at 420 eV (PAW, Γ point, dipole correction) then relaxed it for up to 12 steps, towards 0.12 eV/Å. Atoms tagged 0 stayed where the potentials put them, and those tagged 2 moved as one body. A threshold shift is the vacuum step of a blank, which is the same stack with a layer of HfO₂, less this stack's. The learned potential is poor for open 4f shells, so it melted Y in place of Gd, and only the DFT relaxation tells the two apart. There Gd is trivalent, with its 4f electrons held in the core, so their levels are left out of the gap. Our DFT code has no PAW file of Eu, Gd or Yb with 4f in the core, so VASP calculated these cells. The undoped ones are our DFT code's.", "check_against_measurements": "This method missed its check: for six elements, differences between mean shifts were 0.32 V off, where 0.25 was allowed and predicting no change gives 0.44. That supports a large change's direction, and not its size. The other quantities are unchecked. Measured with Gd alone, in other stacks: about −0.35 V from a cap of unknown dose, though +0.11 V without the gate's silicon overlayer (Caraveo-Frescas et al., Applied Physics Letters, 2012).", "limits": "There is no silicon channel, gate metal or fixed charge, and the layer was put at the interface by hand. The potentials have no explicit long-range electrostatics. PET-MAD's energies favour large dipoles more than r²SCAN's do, so it probably exaggerates differences between layers. The slab's free faces can set its gap. The melt's height is fixed by an assumed volume for each oxide, which the added thickness mostly repeats.", "note": "This is one small glass. Its step scatters from glass to glass by 0.6 to 1.2 V, depending on the layer, so only the mean of many is a prediction. A state's shares are of its weight inside VASP's PAW spheres, and another division would give other shares.", "zero_of_the_shifts": "The blank only adds HfO₂ to HfO₂, which should shift nothing, yet its vacuum step lies 0.26 ± 0.05 V from that of the stack with no layer, for an unknown cause. So the zero of these shifts is unsure by about that much, and those from the blank were mostly more negative than the measured ones. This layer's mean shift is negative from the blank and positive from the stack with no layer, so the calculation doesn't show which way it moves a threshold.", "threshold_shift_of_all_cells_V": {"mean": -0.2, "standard_error": 0.069, "cells": 125, "mean_from_the_stack_with_no_layer": 0.067}, "r2SCAN": {"vacuum_step_hafnia_less_silica_eV": -0.669, "slab_gap_eV": 3.445, "highest_filled_state_shares": {"O": 0.95, "Si": 0.0, "Hf": 0.05, "Ta": 0.0, "Gd": 0.0}, "lowest_empty_state_shares": {"O": 0.16, "Si": 0.01, "Hf": 0.04, "Ta": 0.77, "Gd": 0.03}, "threshold_shift_V": -0.754, "largest_force_left_eV_per_angstrom": 0.207, "dopants": {"Gd": {"effective_coordination_number": 4.88, "oxygen_bond_angstrom": 2.235, "share_of_its_oxygens_on_Si": 0.36, "share_of_its_oxygens_on_Hf": 0.55}, "Ta": {"effective_coordination_number": 5.39, "oxygen_bond_angstrom": 1.952, "share_of_its_oxygens_on_Si": 0.34, "share_of_its_oxygens_on_Hf": 0.55}}, "Si_O_Si_bridges": 40, "oxygens_on_one_Si": 16, "O_O_bonds": 0}, "structure_from_the_learned_potentials": {"cell_angstrom": [10.5, 10.5, 30.0], "elements": "O O Si O O O O O O Si Si O Si Si Si O O O Si O O O Si O O O Si Si O O Si O O O Si O Si O O Si O O O O O Si O Si O Si Si O O Si Si Si O O O O O Si O O O O Si Si O O O O Hf Hf O Hf O O Hf O Hf O O Hf Hf O Hf O Hf O O O O O O Hf O O O O O Hf O Hf O O Hf Hf O O Hf O O O O O O O O O Hf O O O O Hf O O Hf Hf Hf O O Hf O Hf Hf O O O O O Hf O O O Ta Ta O Ta Gd O O O O Ta O O Ta O Gd O O O O O O Ta O O", "tags": "10000100011111010100010000011110100100011101110110011100100100010010101011121212111122212122221111112211112121212221212212112212111122222222112211111111111111111111111111", "positions_angstrom": [[3.924, 1.667, 10.426], [2.27, 1.735, 8.582], [4.449, 5.534, 6.384], [8.019, 7.15, 5.392], [8.524, 3.012, 6.616], [8.304, 4.76, 11.0], [5.318, 6.712, 5.644], [0.569, 9.319, 8.832], [6.514, 10.289, 7.882], [2.753, 0.758, 9.774], [2.364, 7.662, 12.092], [5.778, 8.664, 9.92], [8.938, 1.624, 12.218], [0.881, 10.345, 12.2], [6.81, 8.898, 8.7], [2.749, 4.146, 10.348], [5.598, 1.404, 6.019], [8.328, 9.044, 9.327], [6.651, 0.181, 6.284], [6.735, 7.722, 7.59], [9.37, 0.597, 8.036], [1.488, 0.379, 13.61], [8.494, 4.187, 7.729], [1.124, 5.967, 8.507], [9.398, 8.479, 7.083], [2.342, 7.92, 7.361], [1.857, 1.486, 6.994], [9.544, 3.954, 10.385], [1.66, 0.524, 10.944], [2.419, 6.881, 13.516], [6.196, 2.534, 12.756], [7.057, 4.287, 8.429], [5.273, 4.167, 10.344], [2.818, 5.676, 6.29], [5.484, 4.293, 8.774], [9.007, 5.075, 18.854], [4.62, 2.615, 6.517], [8.17, 0.663, 5.847], [8.886, 5.684, 7.313], [5.345, 8.318, 11.444], [9.759, 0.207, 12.137], [5.98, 6.961, 11.967], [1.88, 10.378, 6.762], [3.752, 8.438, 11.737], [7.312, 1.813, 11.794], [1.658, 5.394, 10.013], [4.791, 5.529, 7.98], [9.556, 0.297, 16.716], [5.907, 9.55, 12.409], [1.972, 9.331, 7.996], [1.638, 6.504, 7.041], [4.696, 2.943, 12.351], [6.83, 3.781, 13.619], [4.026, 3.233, 10.851], [9.27, 1.555, 6.712], [6.573, 7.714, 5.97], [2.189, 6.673, 10.82], [0.367, 1.914, 6.435], [4.869, 4.063, 5.785], [9.365, 9.32, 16.081], [4.868, 2.918, 8.118], [9.285, 6.987, 6.43], [3.149, 9.836, 8.988], [8.187, 1.169, 16.296], [9.59, 3.572, 8.757], [6.321, 9.27, 5.497], [2.746, 8.703, 17.454], [9.541, 9.507, 8.339], [1.136, 8.74, 12.122], [3.066, 2.214, 6.197], [0.331, 4.87, 10.715], [0.346, 6.641, 6.039], [4.957, 4.567, 20.35], [8.231, 4.125, 20.483], [6.756, 9.839, 18.647], [3.131, 0.735, 23.071], [8.212, 7.808, 19.18], [8.38, 9.826, 22.592], [4.915, 9.942, 20.466], [6.629, 7.422, 24.605], [10.048, 4.589, 17.078], [6.91, 7.081, 16.887], [10.18, 5.81, 20.974], [8.196, 9.557, 20.361], [10.13, 5.982, 23.082], [3.126, 4.608, 24.556], [8.384, 3.318, 24.178], [3.055, 2.385, 14.844], [4.882, 8.569, 24.176], [6.82, 9.075, 15.194], [1.382, 7.098, 22.79], [4.879, 1.853, 22.785], [4.881, 7.101, 22.787], [3.128, 9.859, 24.539], [10.126, 0.487, 20.903], [10.02, 6.923, 19.271], [1.46, 0.713, 19.111], [8.891, 2.066, 13.795], [1.374, 3.135, 18.946], [1.348, 5.867, 18.991], [10.129, 7.421, 24.605], [3.131, 5.982, 23.082], [3.108, 0.567, 20.918], [1.381, 4.442, 20.521], [3.217, 3.232, 20.687], [6.397, 3.406, 19.699], [6.63, 5.985, 23.079], [4.148, 3.183, 16.399], [10.134, 2.168, 24.599], [1.605, 8.495, 18.655], [8.381, 8.572, 24.177], [6.261, 8.403, 20.623], [8.386, 4.577, 22.599], [1.385, 1.852, 22.78], [1.376, 9.824, 22.592], [6.668, 0.445, 20.97], [6.633, 9.864, 24.548], [4.903, 6.257, 19.098], [4.886, 9.825, 22.593], [10.135, 4.61, 24.556], [1.376, 9.693, 20.494], [3.13, 2.165, 24.605], [6.7, 5.496, 21.002], [6.128, 2.725, 16.4], [4.876, 4.574, 22.6], [4.88, 3.318, 24.18], [10.234, 3.24, 20.787], [6.631, 4.611, 24.55], [3.055, 7.013, 19.422], [6.246, 7.82, 18.631], [2.527, 6.036, 15.33], [10.182, 8.53, 20.498], [8.379, 7.101, 22.788], [10.132, 0.733, 23.072], [6.63, 2.171, 24.601], [1.381, 8.568, 24.177], [6.63, 0.736, 23.073], [3.133, 7.418, 24.608], [10.13, 9.862, 24.547], [8.382, 1.852, 22.785], [8.399, 2.149, 19.763], [3.084, 5.737, 20.955], [1.383, 3.317, 24.178], [1.381, 4.573, 22.597], [1.149, 4.817, 15.94], [9.703, 6.726, 16.997], [8.379, 7.685, 15.915], [7.714, 2.688, 15.204], [3.126, 8.507, 20.733], [3.067, 1.959, 19.21], [6.796, 1.56, 18.447], [4.75, 1.043, 19.107], [8.606, 4.195, 15.736], [0.382, 0.976, 16.054], [4.165, 8.789, 18.347], [5.733, 10.101, 14.173], [4.031, 3.602, 18.376], [6.207, 1.463, 14.053], [2.19, 0.811, 15.352], [9.43, 0.193, 18.354], [7.49, 5.726, 12.671], [8.46, 6.858, 14.286], [4.033, 10.285, 14.76], [2.233, 9.619, 16.315], [4.067, 4.936, 15.498], [9.754, 2.574, 11.222], [3.002, 1.601, 17.159], [10.287, 1.881, 19.347], [9.778, 2.735, 17.691], [2.896, 7.16, 16.941]]}, "structure_after_r2SCAN": {"cell_angstrom": [10.5, 10.5, 30.0], "elements": "O O Si O O O O O O Si Si O Si Si Si O O O Si O O O Si O O O Si Si O O Si O O O Si O Si O O Si O O O O O Si O Si O Si Si O O Si Si Si O O O O O Si O O O O Si Si O O O O Hf Hf O Hf O O Hf O Hf O O Hf Hf O Hf O Hf O O O O O O Hf O O O O O Hf O Hf O O Hf Hf O O Hf O O O O O O O O O Hf O O O O Hf O O Hf Hf Hf O O Hf O Hf Hf O O O O O Hf O O O Ta Ta O Ta Gd O O O O Ta O O Ta O Gd O O O O O O Ta O O", "tags": "10000100011111010100010000011110100100011101110110011100100100010010101011121212111122212122221111112211112121212221212212112212111122222222112211111111111111111111111111", "positions_angstrom": [[3.933, 1.663, 10.413], [2.27, 1.735, 8.582], [4.449, 5.534, 6.384], [8.019, 7.15, 5.392], [8.524, 3.012, 6.616], [8.293, 4.762, 10.948], [5.318, 6.712, 5.644], [0.569, 9.319, 8.832], [6.514, 10.289, 7.882], [2.756, 0.757, 9.769], [2.375, 7.703, 12.033], [5.771, 8.653, 9.897], [8.973, 1.649, 12.164], [0.884, 10.348, 12.159], [6.81, 8.898, 8.7], [2.732, 4.133, 10.375], [5.598, 1.404, 6.019], [8.328, 9.039, 9.327], [6.651, 0.181, 6.284], [6.735, 7.722, 7.59], [9.37, 0.597, 8.036], [1.558, 0.389, 13.525], [8.494, 4.187, 7.729], [1.124, 5.967, 8.507], [9.398, 8.479, 7.083], [2.342, 7.92, 7.361], [1.857, 1.486, 6.994], [9.558, 3.973, 10.373], [1.64, 0.538, 10.901], [2.468, 6.929, 13.451], [6.235, 2.537, 12.701], [7.057, 4.287, 8.429], [5.254, 4.176, 10.336], [2.818, 5.676, 6.29], [5.484, 4.293, 8.774], [9.122, 5.111, 18.706], [4.62, 2.615, 6.517], [8.17, 0.663, 5.847], [8.886, 5.684, 7.313], [5.33, 8.319, 11.42], [9.769, 0.217, 12.107], [5.907, 6.929, 11.93], [1.88, 10.378, 6.762], [3.741, 8.513, 11.677], [7.35, 1.826, 11.725], [1.665, 5.4, 10.016], [4.791, 5.529, 7.98], [9.66, 0.376, 16.569], [5.962, 9.513, 12.379], [1.972, 9.331, 7.996], [1.638, 6.504, 7.041], [4.72, 2.925, 12.329], [6.855, 3.803, 13.547], [4.023, 3.227, 10.853], [9.27, 1.555, 6.712], [6.573, 7.714, 5.97], [2.226, 6.684, 10.784], [0.367, 1.914, 6.435], [4.869, 4.063, 5.785], [9.479, 9.392, 15.944], [4.868, 2.918, 8.118], [9.285, 6.987, 6.43], [3.149, 9.836, 8.988], [8.273, 1.226, 16.174], [9.59, 3.572, 8.757], [6.321, 9.27, 5.497], [2.821, 8.752, 17.344], [9.541, 9.507, 8.339], [1.119, 8.742, 12.055], [3.066, 2.214, 6.197], [0.324, 4.911, 10.718], [0.346, 6.641, 6.039], [5.061, 4.594, 20.199], [8.33, 4.176, 20.332], [6.869, 9.776, 18.473], [3.234, 0.77, 22.891], [8.288, 7.744, 19.09], [8.484, 9.862, 22.412], [4.978, 9.941, 20.307], [6.733, 7.457, 24.425], [10.119, 4.654, 16.941], [7.034, 7.048, 16.766], [10.296, 5.867, 20.811], [8.215, 9.471, 20.266], [10.234, 6.018, 22.902], [3.23, 4.644, 24.376], [8.487, 3.353, 23.998], [3.181, 2.45, 14.727], [4.985, 8.605, 23.996], [6.907, 9.118, 15.183], [1.485, 7.134, 22.61], [4.983, 1.889, 22.605], [4.984, 7.136, 22.607], [3.232, 9.894, 24.359], [10.286, 0.566, 20.756], [10.14, 6.974, 19.122], [1.58, 0.736, 18.945], [8.961, 2.164, 13.708], [1.501, 3.162, 18.821], [1.453, 5.898, 18.842], [10.232, 7.456, 24.425], [3.234, 6.017, 22.902], [3.207, 0.6, 20.76], [1.487, 4.481, 20.366], [3.323, 3.263, 20.565], [6.487, 3.4, 19.639], [6.733, 6.02, 22.899], [4.243, 3.257, 16.303], [10.238, 2.204, 24.418], [1.677, 8.521, 18.537], [8.484, 8.608, 23.997], [6.352, 8.424, 20.493], [8.489, 4.612, 22.419], [1.488, 1.888, 22.6], [1.48, 9.86, 22.412], [6.768, 0.454, 20.764], [6.736, 9.9, 24.368], [4.98, 6.288, 18.946], [4.99, 9.861, 22.413], [10.239, 4.646, 24.376], [1.445, 9.741, 20.333], [3.234, 2.2, 24.425], [6.8, 5.555, 20.817], [6.204, 2.795, 16.298], [4.98, 4.61, 22.419], [4.984, 3.353, 24.0], [10.341, 3.313, 20.636], [6.735, 4.647, 24.37], [3.148, 7.043, 19.276], [6.359, 7.791, 18.497], [2.614, 6.075, 15.236], [10.248, 8.595, 20.327], [8.483, 7.137, 22.608], [10.236, 0.769, 22.892], [6.734, 2.206, 24.421], [1.484, 8.604, 23.996], [6.734, 0.771, 22.893], [3.237, 7.454, 24.428], [10.234, 9.898, 24.367], [8.486, 1.888, 22.605], [8.524, 2.238, 19.615], [3.187, 5.768, 20.79], [1.487, 3.352, 23.998], [1.484, 4.608, 22.417], [1.246, 4.866, 15.836], [9.824, 6.81, 16.888], [8.488, 7.756, 15.811], [7.793, 2.772, 15.134], [3.216, 8.548, 20.579], [3.175, 1.977, 19.096], [6.926, 1.531, 18.353], [4.835, 1.011, 18.939], [8.666, 4.318, 15.609], [0.477, 1.067, 15.906], [4.249, 8.812, 18.225], [5.82, 10.121, 14.13], [4.167, 3.647, 18.272], [6.308, 1.478, 14.0], [2.292, 0.882, 15.246], [9.539, 0.275, 18.2], [7.517, 5.776, 12.648], [8.6, 6.963, 14.169], [4.111, 10.32, 14.684], [2.302, 9.71, 16.244], [4.171, 5.007, 15.409], [9.803, 2.581, 11.164], [3.098, 1.686, 17.035], [10.4, 1.938, 19.2], [9.912, 2.807, 17.514], [2.957, 7.217, 16.811]]}, "run_times": ["melt and quench of 2 cells with the learned potential PET-MAD, 64 runs (170 atoms): 2,797 to 6,468 s each on 4 vCPUs (AMD EPYC, Intel Xeon).", "r²SCAN relaxation in VASP, 127 runs (170 atoms): 1,144 to 11,300 s each on 16 vCPUs (AMD EPYC, Intel Xeon).", "HSE06 single point in VASP, 4 runs (170 atoms): 1,618 to 2,633 s each on 16 vCPUs (AMD EPYC)."]}